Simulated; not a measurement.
{"formula": "SmFe3(BO3)4", "space_group": "R32", "property": "electronic permittivity and Born charges", "method": {"name": "HSE06 perturbation theory, with the ions held, on the structure from r²SCAN+U (U = 2.5 eV on Fe), in its magnetic order", "program": "our DFT code", "known_error": "In our tests of HSE06 on 15 magnetic insulators, beside four in which it gave no value or didn't finish, the electronic permittivity was typically 6% from the measured one, and no crystal's mean error was much over 10%, except in two compounds of Eu, whose values were 20 and 51% too high, but no tested crystal had 4f in the core."}, "notes": ["The indices and the reflectance, at normal incidence, hold well below the gap and above the vibrations, and the polarisability is by Clausius and Mossotti's relation. A single permittivity is a mean over directions, and the single index and the reflectance follow from the mean electronic permittivity. The principal indices are listed lowest first, and the birefringence is their spread.", "Tensors have x along a and y in the plane of a and b, and a Born tensor is that of the atom at its site's listed position, with a row for each direction of the field. An element's sites are numbered in the structure's order.", "The structure's stability wasn't tested in HSE06.", "The remaining notes are on the crystal's structure and ground state.", "Sm is calculated as trivalent, with its 4f electrons held in the core, so their moment and levels are left out. Its PAW file is pslibrary's, regenerated with an added f projector that was set by agreement with VASP.", "Sm's empty 4f level may really lie below the conduction band, and narrow the gap.", "In our tests on oxides, the gap in r²SCAN with a U missed measured ones by 0.5 eV on average, and was about as often too wide as too narrow.", "r²SCAN+U can choose the wrong magnetic order, or give one to a crystal that really has none."], "caution": "The crystal's structure or ground state is in some doubt; see the notes after the results.", "values": {"electronic_permittivity": 3.86, "refractive_index": 1.97, "principal_refractive_indices": [1.91, 1.993, 1.993], "birefringence": 0.083, "reflectance_below_the_gap": 0.106, "electronic_polarisability_Å3_per_formula_unit": 23.6, "electronic_permittivity_tensor": [[3.97, 0, 0], [0, 3.97, 0], [0, 0, 3.65]], "born_charges_e": [{"site": "Sm", "mean": 4.01, "tensor": [[3.97, 0, 0], [0, 3.97, 0], [0, 0, 4.08]]}, {"site": "Fe", "mean": 3.85, "tensor": [[3.77, 0, 0], [0, 3.74, 0.05], [0, 0, 4.05]]}, {"site": "B1", "mean": 2.63, "tensor": [[3.58, 0, 0], [0, 3.58, 0], [0, 0, 0.72]]}, {"site": "B2", "mean": 2.47, "tensor": [[3.22, 0, 0], [0, 3.22, 0.14], [0, 0.35, 0.97]]}, {"site": "O1", "mean": -2.16, "tensor": [[-3.23, 0, 0], [0, -1.6, -0.55], [0, -0.51, -1.64]]}, {"site": "O2", "mean": -2.14, "tensor": [[-3.12, 0, 0], [0, -1.66, -0.31], [0, -0.39, -1.64]]}, {"site": "O3", "mean": -2.12, "tensor": [[-2.23, -0.54, -0.72], [-0.6, -2.46, -0.08], [-0.64, -0.08, -1.66]]}]}, "structure": {"cell": {"a": 9.59, "c": 7.614}, "sites": [["Sm", "3a", 0, 0, 0], ["Fe", "9d", 0.4509, 0, 0], ["B", "3b", 0, 0, 0.5], ["B", "9e", 0.5517, 0, 0.5], ["O", "9e", 0.1437, 0, 0.5], ["O", "9e", 0.4083, 0, 0.5], ["O", "18f", 0.0241, 0.8119, 0.1835]], "relaxed_in": "r²SCAN+U (U = 2.5 eV on Fe)", "starting_structure": "a measured one from the Crystallography Open Database"}, "ground_state": {"method": "r²SCAN+U", "program": "our DFT code", "energy_above_hull_meV_per_atom": 16, "magnetic_order_without_4f_moments": "antiferromagnetic"}, "notes_on_the_results": {"notes": ["The remaining notes are on the crystal's structure and ground state.", "Learned potentials relaxed some other structures of this formula and put them higher, and DFT didn't calculate them, so one may still be lower."]}, "run_times": {"this_property": ["Our DFT code, HSE06 single point (40 atoms, 3×3×3 k-mesh, spin-polarised): 3.2 min on 16 vCPUs (AMD EPYC).", "Our DFT code, HSE06 DFPT permittivity and Born charges with their ground state (40 atoms, 3×3×3 k-mesh, spin-polarised): 35 min on 32 vCPUs (Intel Xeon).", "Together these used 20 vCPU-hours."]}}